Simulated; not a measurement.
{"formula": "KAsO2", "space_group": "Pbcm", "property": "phonon spectrum", "method": {"name": "harmonic phonons by finite displacements in r²SCAN", "program": "The DFT code for the forces and phonopy 4.13 for the interpolation, with our own scripts for the force constants and sums", "known_error": "In our tests of r²SCAN on insulators without moments, the highest optical frequency at Γ, without any longitudinal shift, was typically 1.3% from the measured one (91 crystals) and the entropy at 298 K 1.2% (62), with nine in ten within about 6 and 4%, but one soft polar mode was 30% too low."}, "notes": ["The force constants are from frozen waves at 8 distinct wavevectors, on a superlattice that is at least 10 Å across.", "The LO–TO splitting is from Born charges and ε∞ found by perturbation theory with r²SCAN.", "The optical frequencies at Γ are without the shift of the longitudinal modes.", "The sums over the modes are given whether or not the crystal survives to each temperature, and leave out anharmonicity and thermal expansion.", "An instability between the calculated wavevectors could be missed, as could a weak one to a uniform strain.", "The Debye temperature is that of a Debye spectrum with the same mean frequency, and can lie far from the usual one, which rests on the sound waves.", "Wavevectors q are in the reciprocal axes of the conventional cell.", "The remaining notes are on the crystal's structure and ground state.", "The gap in r²SCAN is typically 20 to 30% too narrow, by our tests."], "caution": "Some of these results are doubtful; see the notes after them.", "values": {"has_imaginary_modes": false, "highest_frequency_cm-1": 860, "optical_frequencies_at_gamma_cm-1": [42, 47, 58, 76, 83, 84, 89, 99, 118, 120, 133, 137, 143, 145, 145, 146, 148, 156, 158, 159, 159, 160, 173, 260, 264, 270, 270, 293, 296, 298, 298, 337, 344, 466, 470, 514, 515, 548, 560, 664, 680, 829, 833, 838, 846], "highest_longitudinal_frequency_at_gamma_cm-1": 860, "frequencies_at_zone_boundary_cm-1": {"q = (1/2, 0, 0)": [25, 27, 35, 39, 48, 65, 69, 82, 84, 106, 109, 122, 125, 132, 132, 135, 139, 148, 149, 150, 150, 153, 156, 160, 165, 196, 260, 263, 272, 279, 291, 296, 299, 300, 335, 349, 468, 468, 514, 514, 564, 570, 667, 672, 830, 834, 845, 853], "q = (0, 1/2, 0)": [33, 33, 48, 48, 77, 77, 82, 82, 96, 96, 110, 110, 112, 112, 128, 128, 143, 143, 151, 151, 157, 157, 167, 167, 168, 168, 258, 258, 270, 270, 300, 300, 309, 309, 338, 338, 468, 468, 514, 514, 555, 555, 707, 707, 836, 836, 851, 851], "q = (1/2, 1/2, 0)": [45, 45, 49, 49, 74, 74, 86, 86, 99, 99, 110, 110, 114, 114, 128, 128, 142, 142, 150, 150, 150, 150, 169, 169, 175, 175, 258, 258, 270, 270, 300, 300, 303, 303, 343, 343, 468, 468, 514, 514, 555, 555, 692, 692, 839, 839, 844, 844], "q = (0, 0, 1/2)": [51, 51, 77, 77, 91, 91, 96, 96, 100, 100, 116, 116, 128, 128, 133, 133, 134, 134, 145, 145, 172, 172, 180, 180, 206, 206, 213, 213, 266, 266, 271, 271, 339, 339, 349, 349, 515, 515, 517, 517, 618, 618, 658, 658, 831, 831, 836, 836], "q = (1/2, 0, 1/2)": [64, 64, 87, 87, 93, 93, 94, 94, 98, 98, 117, 117, 124, 124, 124, 124, 142, 142, 143, 143, 164, 164, 182, 182, 208, 208, 214, 214, 264, 264, 272, 272, 331, 331, 357, 357, 514, 514, 521, 521, 630, 630, 634, 634, 833, 833, 837, 837], "q = (0, 1/2, 1/2)": [68, 68, 68, 68, 82, 82, 82, 82, 108, 108, 108, 108, 124, 124, 124, 124, 154, 154, 154, 154, 175, 175, 175, 175, 209, 209, 209, 209, 271, 271, 271, 271, 335, 335, 335, 335, 518, 518, 518, 518, 633, 633, 633, 633, 837, 837, 837, 837], "q = (1/2, 1/2, 1/2)": [76, 76, 76, 76, 82, 82, 82, 82, 110, 110, 110, 110, 122, 122, 122, 122, 153, 153, 153, 153, 173, 173, 173, 173, 211, 211, 211, 211, 270, 270, 270, 270, 335, 335, 335, 335, 519, 519, 519, 519, 630, 630, 630, 630, 836, 836, 836, 836]}, "dispersion_cm-1": {"(ζ, 0, 0)": {"ζ = 0": [0, 0, 0, 42, 47, 58, 76, 83, 84, 89, 100, 118, 120, 133, 137, 143, 145, 146, 148, 150, 156, 158, 159, 159, 160, 202, 260, 264, 271, 282, 293, 296, 298, 298, 337, 344, 466, 470, 514, 515, 560, 573, 664, 680, 829, 833, 838, 860], "ζ = 1/4*": [16, 17, 32, 39, 44, 61, 74, 82, 84, 97, 104, 120, 122, 132, 136, 141, 141, 148, 148, 150, 154, 154, 156, 160, 163, 199, 260, 264, 271, 281, 292, 297, 298, 299, 336, 347, 467, 469, 514, 515, 561, 572, 665, 676, 829, 833, 841, 857], "ζ = 1/2": [25, 27, 35, 39, 48, 65, 69, 82, 84, 106, 109, 122, 125, 132, 132, 135, 139, 148, 149, 150, 150, 153, 156, 160, 165, 196, 260, 263, 272, 279, 291, 296, 299, 300, 335, 349, 468, 468, 514, 514, 564, 570, 667, 672, 830, 834, 845, 853]}, "(0, ζ, 0)": {"ζ = 0": [0, 0, 0, 42, 47, 60, 76, 83, 84, 89, 99, 118, 120, 137, 143, 145, 145, 146, 148, 152, 156, 158, 159, 160, 161, 173, 260, 264, 270, 271, 296, 298, 298, 316, 340, 344, 466, 470, 514, 515, 548, 560, 680, 730, 833, 838, 846, 856], "ζ = 1/4*": [16, 30, 39, 50, 58, 58, 80, 86, 88, 91, 105, 114, 116, 129, 132, 137, 141, 148, 149, 155, 155, 159, 162, 164, 165, 171, 258, 261, 269, 271, 299, 299, 301, 315, 339, 342, 467, 469, 514, 515, 550, 558, 688, 723, 834, 838, 848, 855], "ζ = 1/2": [33, 33, 48, 48, 77, 77, 82, 82, 96, 96, 110, 110, 112, 112, 128, 128, 143, 143, 151, 151, 157, 157, 167, 167, 168, 168, 258, 258, 270, 270, 300, 300, 309, 309, 338, 338, 468, 468, 514, 514, 555, 555, 707, 707, 836, 836, 851, 851]}, "(0, 0, ζ)": {"ζ = 0": [0, 0, 0, 42, 47, 58, 76, 84, 84, 89, 99, 118, 120, 133, 137, 143, 145, 145, 146, 154, 156, 158, 159, 159, 160, 173, 260, 264, 270, 271, 293, 296, 298, 337, 344, 357, 466, 470, 515, 548, 560, 650, 664, 680, 829, 833, 838, 846], "ζ = 1/4*": [19, 44, 62, 69, 73, 76, 83, 90, 101, 107, 116, 117, 126, 128, 135, 136, 138, 139, 142, 143, 151, 163, 168, 170, 171, 181, 256, 258, 266, 271, 274, 275, 318, 341, 344, 356, 485, 486, 539, 545, 554, 653, 662, 663, 829, 834, 835, 842], "ζ = 1/2": [51, 51, 77, 77, 91, 91, 96, 96, 100, 100, 116, 116, 128, 128, 133, 133, 134, 134, 145, 145, 172, 172, 180, 180, 206, 206, 213, 213, 266, 266, 271, 271, 339, 339, 349, 349, 515, 515, 517, 517, 618, 618, 658, 658, 831, 831, 836, 836]}}, "density_of_states": {"bin_width_cm-1": 50, "percent_of_modes": [3, 15, 22, 14, 2, 11, 8, 1, 0, 3, 5, 3, 2, 3, 0, 0, 8, 0]}, "mean_frequency_cm-1": 290, "mean_frequency_by_element_cm-1": {"K": 132, "As": 223, "O": 402}, "debye_temperature_of_the_mean_frequency_K": 556, "widest_gap_cm-1": 109, "branch_groups": [{"branches": 36, "range_cm-1": [0, 357], "kinetic_energy_percent": {"O": 39, "K": 33, "As": 28}}, {"branches": 8, "range_cm-1": [466, 730], "kinetic_energy_percent": {"O": 82, "As": 18}}, {"branches": 4, "range_cm-1": [829, 860], "kinetic_energy_percent": {"O": 85, "As": 15}}], "zero_point_energy_meV_per_atom": 53.9, "vibrational_free_energy_meV_per_atom": {"50 K": 53, "100 K": 50, "200 K": 35, "298 K": 10, "600 K": -102, "1000 K": -308}, "vibrational_entropy_J_per_K_mol_atoms": {"50 K": 3.2, "100 K": 9.5, "200 K": 19.8, "298 K": 27.5, "600 K": 43.0, "1000 K": 55.2}, "isochoric_heat_capacity_J_per_K_mol_atoms": {"50 K": 6.0, "100 K": 12.1, "200 K": 17.7, "298 K": 20.4, "600 K": 23.5, "1000 K": 24.4}, "isochoric_specific_heat_at_298_K_J_per_g_K": 0.56, "mean_on_site_force_constant_N_per_m": {"K": 44, "As": 411, "O": 211}, "rms_displacement_along_one_axis_at_298_K_Å": null, "rms_displacement_along_one_axis_at_0_K_Å": null, "rms_displacement_by_axis_at_298_K_Å": null}, "structure": {"cell": {"a": 7.189, "b": 7.434, "c": 5.393}, "sites": [["K", "4d", 0.1351, 0.0947, 0.25], ["As", "4d", 0.3535, 0.6245, 0.25], ["O", "4c", 0.765, 0.25, 0], ["O", "4d", 0.2133, 0.4423, 0.25]], "relaxed_in": "r²SCAN", "starting_structure": "a measured one from the Crystallography Open Database"}, "ground_state": {"method": "r²SCAN", "program": "dft", "energy_above_hull_meV_per_atom": 0, "magnetic_order": "none"}, "notes_on_the_results": {"notes": ["No mode is imaginary at the wavevectors that were calculated. Between them the interpolation dips to 6i cm⁻¹ in a few modes, which is probably its own error. Calculated directly at q = (0, 0, 1/8), where it gave 5i, the lowest mode is 12 cm⁻¹.", "The zone's boundary is listed only where a wave doubles the cell. The softest mode there has 53% of its kinetic energy on As, 27% on K and 20% on O, and moves the atoms mostly along b.", "The displacements are unsettled and may be far off, and the sums at 50 to 200 K are less sure than the rest, since they rest on the longest waves, which the interpolation makes too soft.", "The dispersion's lines are in the reciprocal axes of the conventional cell, and run from Γ up to the wave that doubles the primitive cell. A point with * is interpolated, which is least sure for the lowest branches, and can make a real mode imaginary. At ζ = 0 the longitudinal modes have their shift for that direction. Here the interpolation may well make the lowest modes too soft."]}, "run_times": {"this_property": ["r²SCAN single point, 18 runs (16 atoms): from 24 s (96 k-points) to 34 s (64 k-points) on 4 vCPUs (AMD EPYC), summing to 8.7 min.", "r²SCAN single point, 54 runs: from 16 s (32 atoms, 32 k-points) to 2.4 min (128 atoms, 12 k-points) on 16 vCPUs (AMD EPYC), summing to 27 min.", "r²SCAN DFPT permittivity and Born charges with their ground state (16 atoms, 54 k-points, further k-points of its own for the field's response): 13 s on 16 vCPUs (AMD EPYC).", "phonopy, phonon spectrum and thermal properties from given force constants (16 atoms): 3 s on 4 vCPUs (AMD EPYC).", "phonopy, phonon density of states from given force constants (16 atoms): 2 s on 4 vCPUs (Intel Xeon).", "phonopy, phonon dispersion from given force constants (16 atoms): 1 s on 4 vCPUs (AMD EPYC).", "Together these used 7.8 vCPU-hours."]}}